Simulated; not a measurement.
{"formula": "LiTl2GaF6", "space_group": "Fm-3m", "property": "relaxed structure and formation energy", "method": {"name": "r²SCAN", "program": "our DFT code", "known_error": "On oxides and halides in our tests, it missed measured formation enthalpies by 0.07 eV per atom and volumes by 1% on average. Its competing phases and elements may have used any of our builds. Put on one zero, their energies agreed within 0.13 meV per atom in nine of ten, but about one magnetic run in fifty ended in another state."}, "notes": ["A learned potential took the relaxation's first steps, and DFT finished it. No distortion of lower symmetry was looked for, except any that an order of spins or orbitals brings, so the crystal may be unstable against one.", "The values with spin–orbit coupling rest on a further run, with no atom moved. All the others leave it out. In our tests on six compounds, our DFT code and VASP differed by 0.01 eV per atom on average in the coupling's effect on the formation energy.", "The hull is built from a list of measured and predicted phases of these elements, in the same method. Most of those were relaxed by a learned potential and then loosely by DFT, which in a few left the potential's cell as it was.", "Without spin–orbit coupling, which lowers free atoms of Tl, Pb, Bi and Po, the cohesive energy is too high.", "The formation energy is relative to bcc Li, hcp Tl, α-Ga and F₂ molecules.", "The relaxed crystal is itself among the listed phases, one from the Materials Project.", "Without spin–orbit coupling, the gap in r²SCAN of a halide of Tl or Pb is typically about 10% too narrow.", "With spin–orbit coupling a gap in r²SCAN is usually too narrow, so it needn't be nearer the real one than the gap without."], "values": {"formation_energy_eV_per_atom": -2.61, "energy_above_hull_meV_per_atom": 10, "cohesive_energy_eV_per_atom": 4.0, "band_gap_eV": 4.73, "gap_is_direct": true, "least_direct_gap_eV": 4.73, "density_g_per_cm3": 7.2, "volume_Å3_per_atom": 13.82, "magnetic_order": "none", "formation_energy_with_spin_orbit_eV_per_atom": -2.57, "band_gap_with_spin_orbit_eV": 4.51, "least_direct_gap_with_spin_orbit_eV": 4.51, "dimensions_of_bonding": 3, "is_polar": false, "nearest_neighbours_Å": {"Ga–F": 1.92, "Li–F": 2.19, "Tl–F": 2.9}, "neighbours": {"Li": "6 F at 2.19 Å [LiF₆ octahedron]", "Tl": "12 F at 2.90 Å [TlF₁₂ cuboctahedron]", "Ga": "6 F at 1.92 Å [GaF₆ octahedron]", "F": "1 Ga at 1.92 Å, 1 Li at 2.19 Å and 4 Tl at 2.90 Å"}, "shortest_distances_of_other_pairs_Å": {"Li–Tl": 3.55, "Tl–Ga": 3.55}, "lowest_mixture_of_other_formulas": [{"formula": "Tl3GaF6", "space_group": "C2/c", "share_of_atoms": 0.667, "formation_energy_eV_per_atom": -2.367, "structure_is_from": "our own calculations"}, {"formula": "Li3GaF6", "space_group": "C2/c", "share_of_atoms": 0.333, "formation_energy_eV_per_atom": -3.096, "structure_is_from": "the Materials Project"}], "energy_above_that_mixture_meV_per_atom": 0}, "structure": {"cell": {"a": 8.207}, "sites": [["Li", "4a", 0, 0, 0], ["Tl", "8c", 0.25, 0.25, 0.25], ["Ga", "4b", 0.5, 0.5, 0.5], ["F", "24e", 0.2665, 0, 0]], "relaxed_in": "r²SCAN", "before_relaxation": {"source": "a calculated one from the Materials Project", "space_group": "Fm-3m", "cell": {"a": 8.371}, "sites": [["Li", "4a", 0, 0, 0], ["Tl", "8c", 0.25, 0.25, 0.25], ["Ga", "4b", 0.5, 0.5, 0.5], ["F", "24e", 0.2671, 0, 0]]}}, "notes_on_the_results": {"notes": ["Through its 6 F, Li shares faces with 8 Tl, and corners with 6 Ga. Through its 12 F, Tl shares faces with 4 Li, 6 Tl and 4 Ga, and corners with 12 Tl. Through its 6 F, Ga shares faces with 8 Tl, and corners with 6 Li.", "The crystal lies 10 meV per atom above another structure of this formula, one from our own calculations in space group R-3m. That structure has a formation energy of −2.620 eV per atom and 14.1 Å³ per atom, and is listed with 20 atoms in its primitive cell. On its own mesh of k-points, that structure's gap is 5.3 eV in r²SCAN.", "No moments survive from a start with parallel spins.", "The band gap is direct, at X."]}, "run_times": {"relaxation_and_ground_state": ["The learned potential PET-MAD, first guess at the structure, which DFT may not use (10 atoms): 10 s on 4 vCPUs (AMD EPYC).", "Our DFT code, r²SCAN single point, 2 runs (10 atoms, 4×4×4 k-mesh): 6 s (spin-polarised) and 6 s on 4 vCPUs (Intel Xeon).", "Our DFT code, r²SCAN relaxation, 2 runs (10 atoms): 6 s (7×7×7 k-mesh, 2 steps) and 9 s (4×4×4 k-mesh, 5 steps) on 4 vCPUs (Intel Xeon).", "Our DFT code, r²SCAN single point with band energies, 3 runs (10 atoms, 4×4×4 k-mesh): from 7 s (bands at 11 k-points) to 8 s (bands at 26 k-points) on 4 vCPUs (Intel Xeon), summing to 23 s.", "Our DFT code, r²SCAN+SOC single point with band energies (10 atoms, 4×4×4 k-mesh, bands at 8 k-points): 23 s on 4 vCPUs (AMD EPYC 7R43).", "Our DFT code, r²SCAN+SOC single point with band energies (10 atoms, 4×4×4 k-mesh, with a search for the band edges over many further k-points): 8 s on 16 vCPUs (AMD EPYC).", "Together these used 7.7 vCPU-minutes."]}}